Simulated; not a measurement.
{"formula": "CsKSnF4", "space_group": "I4mm", "property": "Mössbauer parameters", "of": {"nucleus": "119Sn"}, "method": {"name": "r²SCAN+rVV10", "program": "dft", "known_error": "In our tests its isomer shifts missed 27 measured ones by 0.12 mm/s on average, and its splittings were typically a quarter off, and too large for tin(II)."}, "notes": ["The parameters are for atoms at rest. Velocities are for the γ ray of 23.87 keV. The splitting has the sign of eQVzz, for the excited level's tabulated quadrupole moment Q of −132 mb (Stone, IAEA, INDC(NDS)-0833, 2021).", "The isomer shift is against CaSnO₃ or SnO₂, from the density at the nucleus by a straight line that is fitted to the measured shifts of 27 sites. How well it ranks similar crystals hasn't been tested.", "Spin–orbit coupling is left out, which can move the gradients at and beside Sn. In our tests it moved some heavy elements' by next to nothing, and Bi's in Bi₂Se₃ by over half.", "The remaining notes are on the crystal's structure and ground state.", "The gap of a halide in r²SCAN+rVV10 is typically 25 to 35% too narrow, by our tests."], "values": {"sites": {"Sn": {"isomer_shift_mm_per_s": 3.13, "quadrupole_splitting_mm_per_s": 1.93, "Vzz_1e21_V_per_m2": -23.2, "asymmetry": 0, "Vzz_axis": "along c (towards a neighbouring F)"}}}, "structure": {"cell": {"a": 4.27, "c": 16.836}, "sites": [["Cs", "2a", 0, 0, 0], ["K", "2a", 0, 0, 0.3262], ["Sn", "2a", 0, 0, 0.6937], ["F", "2a", 0, 0, 0.4733], ["F", "2a", 0, 0, 0.8182], ["F", "4b", 0, 0.5, 0.2282]], "relaxed_in": "r²SCAN+rVV10", "starting_structure": "a calculated one from the Alexandria database"}, "ground_state": {"method": "r²SCAN+rVV10", "program": "dft", "energy_above_hull_meV_per_atom": 75, "magnetic_order": "none"}, "notes_on_the_results": {"notes": ["By Löwdin's projections, Sn's valence shell holds 1.62 s and 1.24 p electrons, of which the p orbital along the axis of Vzz holds 0.57 electrons, and the two across it 0.34 each on average. These counts move charge from anions to cations, so they compare only between sites with like neighbours, and to about 0.03 electron. In our tests such counts followed large changes of a gradient, but not always those of about 10%. In a few test crystals an s electron was worth about +3.6 mm/s of shift, and a p electron −0.4."]}, "run_times": {"this_property": ["r²SCAN+rVV10 single point with electric field gradients (7 atoms, 243 k-points): 20 s on 4 vCPUs (Intel Xeon).", "r²SCAN+rVV10 single point (7 atoms, 243 k-points): 19 s on 4 vCPUs (Intel Xeon).", "Together these used 2.6 vCPU-minutes."]}}